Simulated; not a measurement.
{"formula": "CeCuSi", "space_group": "P6_3/mmc", "property": "orbital make-up of the electronic states", "method": {"name": "r²SCAN, with Löwdin's projections of the states", "program": "our DFT code", "known_error": "In our tests on 61 crystals, our DFT code and VASP agreed within 0.05 eV on a centre and 1 point on a share nine times in ten, but another choice of orbitals often changes a share by 10 to 60% of itself, and typically moves a centre by 0.1 eV, or by 0.3 for an early metal's d and 0.7 for a metal's p."}, "notes": ["Our DFT code projects the states on free atoms' orbitals, made orthogonal by Löwdin's method, and our own script averages over energy, so counts and shares are approximate.", "A shell's centre is the mean energy of the middle 80% of its filled states, over all its element's atoms, and its marks are the means around their 10% and 90% points. Its count includes its share of the bonds, so a formally empty shell has one too.", "Energies are from the Fermi level, and states are counted down to −12 eV, or −17 for Ce 5d and Si 3p. A shell may have gaps between its marks, so its centre is a mean and needn't be a level. Weight in a distant band can pull a mark far out, and the centre too.", "Densities of states are of both spins, and are converged to about 5%, except beside narrow peaks and in dips. Those at the Fermi level are averaged over about 0.1 eV, so beside a steep edge they take in its tail.", "The rest of the states lies in shells that aren't named, such as most elements' outer s, or in no orbital, as between the atoms. Most metals' empty p shells aren't projected on, so their neighbours' counts and shares take in part of that weight.", "The d shell of Ce is wide enough to take in part of the neighbours' states, so its weight in the filled states and at the Fermi level can be too high.", "These states are calculated without spin–orbit coupling, which would split Ce 4f.", "The remaining notes are on the crystal's structure and ground state.", "r²SCAN leaves the 4f electron of trivalent Ce at the Fermi level, which can make an insulator a metal. A partly filled 4f shell has several states in r²SCAN, and a calculation can end in one that is up to 0.1 eV per atom above the lowest.", "r²SCAN can give a metal moments that are too large, or that the real one lacks, and can choose the wrong order."], "caution": "The crystal's structure or ground state is in some doubt; see the notes after the results.", "values": {"filled_shells": {"Ce 5d": {"electrons_per_atom": 2.2, "centre_eV": -2.47, "lower_mark_eV": -6.9, "upper_mark_eV": -0.5}, "Ce 4f": {"electrons_per_atom": 1.1, "centre_eV": -0.3, "lower_mark_eV": -1.6, "upper_mark_eV": -0.1}, "Cu 3d": {"electrons_per_atom": 9.7, "centre_eV": -3.4, "lower_mark_eV": -4.0, "upper_mark_eV": -2.5}, "Si 3p": {"electrons_per_atom": 3.2, "centre_eV": -2.18, "lower_mark_eV": -4.5, "upper_mark_eV": -0.7}}, "states_at_the_fermi_level_per_eV_per_atom": 0.6, "mean_states_per_eV_per_atom_in_ranges_from_the_fermi_level": {"−1.5 to 0 eV": 0.87, "−0.3 to 0 eV": 1.17, "0 to 0.3 eV": 0.76, "0 to 1.5 eV": 1.86}, "shares_at_the_fermi_level_percent": {"Ce 4f": 53, "Ce 5d": 29, "Si 3p": 8, "Cu 3d": 4, "the rest": 5}, "states_at_the_fermi_level_per_eV_per_atom_of_its_element": {"Ce 5d": 0.53, "Ce 4f": 0.96, "Cu 3d": 0.074, "Si 3p": 0.15}}, "structure": {"cell": {"a": 4.167, "c": 8.175}, "sites": [["Ce", "2a", 0, 0, 0], ["Cu", "2c", "1/3", "2/3", 0.25], ["Si", "2d", "1/3", "2/3", 0.75]], "relaxed_in": "r²SCAN", "starting_structure": "a measured one from the Crystallography Open Database"}, "ground_state": {"method": "r²SCAN", "program": "our DFT code", "energy_above_hull_meV_per_atom": 0, "magnetic_order": "ferromagnetic", "kind_of_order_is_decided_in_this_method": false}, "notes_on_the_results": {"notes": ["Within 1.5 eV of the Fermi level the density of states, per eV and atom and averaged over about 0.1 eV, is highest (6.29) at the upper end of that range. Within 1.5 eV of the Fermi level it is lowest (0.45) at −0.45 eV.", "The remaining notes are on the crystal's structure and ground state.", "Learned potentials relaxed some other structures of this formula and put them higher, and DFT didn't calculate them, so one may still be lower.", "The magnetic order is undecided, since the lowest states are too close to rank with confidence."]}, "run_times": {"this_property": ["Our DFT code, r²SCAN single point with density of states (6 atoms, 500 k-points, 2,592-point k-mesh for the density of states, spin-polarised): 16 s on 16 vCPUs (AMD EPYC)."]}}